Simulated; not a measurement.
{"formula": "BaZn2P2", "space_group": "I4/mmm", "property": "phonon spectrum", "method": {"name": "harmonic phonons by finite displacements in r²SCAN", "program": "The DFT code for the forces and phonopy 4.13 for the interpolation, with our own scripts for the force constants and sums", "known_error": "In our tests of r²SCAN on insulators without moments, the highest optical frequency at Γ, without any longitudinal shift, was typically 1.3% from the measured one (91 crystals) and the entropy at 298 K 1.2% (62), with nine in ten within about 6 and 4%, but one soft polar mode was 30% too low."}, "notes": ["The force constants are from frozen waves at 10 distinct wavevectors, on a superlattice that is at least 11 Å across.", "The sums over the modes are given whether or not the crystal survives to each temperature, and leave out anharmonicity and thermal expansion.", "An instability between the calculated wavevectors could be missed, as could a weak one to a uniform strain.", "The Debye temperature is that of a Debye spectrum with the same mean frequency, and can lie far from the usual one, which rests on the sound waves.", "The dispersion's lines are in the reciprocal axes of the conventional cell, and run from Γ up to the wave that doubles the primitive cell. A point with * is interpolated, which is least sure for the lowest branches, and can make a real mode imaginary. Without the LO–TO splitting, its longitudinal modes may be too low at ζ = 0, and any interpolated point is less sure.", "Wavevectors q are in the reciprocal axes of the conventional cell.", "The remaining notes are on the crystal's structure and ground state.", "A real form can lie above another if it is made at high pressure or temperature. DFT can also misrank two forms, as r²SCAN puts rutile above anatase, and hcp Co above bcc."], "caution": "Some of these results are doubtful; see the notes after them.", "values": {"has_imaginary_modes": false, "highest_frequency_cm-1": 320, "optical_frequencies_at_gamma_cm-1": [66, 66, 92, 123, 123, 128, 197, 197, 239, 239, 271, 307], "frequencies_at_zone_boundary_cm-1": {"q = (1/2, 0, 1/2)": [42, 54, 84, 94, 98, 101, 116, 143, 145, 217, 224, 259, 265, 298, 299], "q = (0, 0, 1)": [47, 47, 47, 47, 99, 103, 122, 122, 127, 197, 197, 236, 236, 300, 317], "q = (1/2, 1/2, 0)": [49, 90, 90, 92, 92, 108, 108, 159, 164, 254, 254, 264, 286, 290, 290]}, "dispersion_cm-1": {"(ζ, 0, 0)": {"ζ = 0": [0, 0, 0, 66, 66, 92, 123, 123, 128, 197, 197, 239, 239, 271, 307], "ζ = 1/4*": [34, 37, 79, 81, 84, 96, 120, 124, 145, 218, 236, 241, 255, 284, 298], "ζ = 1/2": [42, 54, 86, 93, 95, 98, 119, 141, 147, 217, 224, 253, 271, 294, 301], "ζ = 3/4*": [41, 63, 70, 71, 101, 105, 123, 123, 146, 210, 237, 240, 255, 292, 305], "ζ = 1": [47, 47, 47, 47, 99, 103, 122, 122, 127, 197, 197, 236, 236, 300, 317]}, "(ζ, ζ, 0)": {"ζ = 0": [0, 0, 0, 66, 66, 92, 123, 123, 128, 197, 197, 239, 239, 271, 307], "ζ = 1/8*": [22, 43, 58, 75, 84, 87, 124, 130, 134, 210, 233, 238, 249, 275, 302], "ζ = 1/4": [48, 70, 80, 81, 87, 116, 124, 130, 149, 226, 235, 272, 283, 288, 295], "ζ = 3/8*": [51, 85, 87, 87, 91, 111, 116, 153, 155, 237, 250, 278, 286, 287, 301], "ζ = 1/2": [49, 90, 90, 92, 92, 108, 108, 159, 164, 254, 254, 264, 286, 290, 290]}, "(0, 0, ζ)": {"ζ = 0": [0, 0, 0, 66, 66, 92, 123, 123, 128, 197, 197, 239, 239, 271, 307], "ζ = 1/4*": [13, 13, 31, 65, 65, 112, 123, 123, 127, 197, 197, 238, 238, 283, 309], "ζ = 1/2": [26, 26, 55, 61, 61, 122, 122, 127, 128, 197, 197, 238, 238, 302, 314], "ζ = 3/4*": [37, 37, 55, 55, 76, 122, 122, 122, 127, 197, 197, 237, 237, 300, 320], "ζ = 1": [47, 47, 47, 47, 99, 103, 122, 122, 127, 197, 197, 236, 236, 300, 317]}}, "density_of_states": {"bin_width_cm-1": 20, "percent_of_modes": [0, 1, 9, 7, 14, 11, 9, 8, 0, 0, 3, 9, 7, 6, 12, 3, 0]}, "mean_frequency_cm-1": 164, "mean_frequency_by_element_cm-1": {"Ba": 70, "Zn": 133, "P": 241}, "debye_temperature_of_the_mean_frequency_K": 314, "widest_gap_cm-1": 33, "branch_groups": [{"branches": 9, "range_cm-1": [0, 164], "kinetic_energy_percent": {"Zn": 57, "Ba": 33, "P": 10}}, {"branches": 6, "range_cm-1": [197, 320], "kinetic_energy_percent": {"P": 85, "Zn": 15}}], "zero_point_energy_meV_per_atom": 30.4, "vibrational_free_energy_meV_per_atom": {"50 K": 30, "100 K": 25, "200 K": 4, "298 K": -28, "600 K": -169, "1000 K": -416}, "vibrational_entropy_J_per_K_mol_atoms": {"50 K": 4.9, "100 K": 13.4, "200 K": 26.7, "298 K": 35.8, "600 K": 52.6, "1000 K": 65.2}, "isochoric_heat_capacity_J_per_K_mol_atoms": {"50 K": 8.6, "100 K": 16.0, "200 K": 21.8, "298 K": 23.4, "600 K": 24.5, "1000 K": 24.8}, "isochoric_specific_heat_at_298_K_J_per_g_K": 0.354, "mean_on_site_force_constant_N_per_m": {"Ba": 45, "Zn": 81, "P": 113}, "rms_displacement_along_one_axis_at_298_K_Å": {"Ba": 0.124, "Zn": 0.104, "P": 0.094}, "rms_displacement_along_one_axis_at_0_K_Å": {"Ba": 0.045, "Zn": 0.048, "P": 0.052}, "rms_displacement_by_axis_at_298_K_Å": {"Ba": {"c": 0.141, "perpendicular to c": 0.115}, "Zn": {"c": 0.116, "perpendicular to c": 0.098}, "P": {"c": 0.097, "perpendicular to c": 0.092}}}, "structure": {"cell": {"a": 4.002, "c": 13.279}, "sites": [["Ba", "2a", 0, 0, 0], ["Zn", "4d", 0, 0.5, 0.25], ["P", "4e", 0, 0, 0.3586]], "relaxed_in": "r²SCAN", "starting_structure": "a measured one from the Crystallography Open Database"}, "ground_state": {"method": "r²SCAN", "program": "dft", "energy_above_hull_meV_per_atom": 25, "magnetic_order": "none"}, "notes_on_the_results": {"notes": ["With so small a gap the electrons are smeared by 0.15 eV, as a metal's are, which can put some of them across it.", "The band gap in r²SCAN is too small for Born charges, so the LO–TO splitting is left out near Γ, and the top of each band of modes may be too low. So may the highest frequency, and any gap between the bands may be too wide or not be real.", "The zone's boundary is listed only where a wave doubles the cell. The softest mode there has 100% of its kinetic energy on Ba, and moves the atoms mostly perpendicular to c. Ba moves furthest.", "The remaining notes are on the crystal's structure and ground state.", "The crystal lies 25 meV per atom above another structure of this formula, one built by analogy with a form of BaZn₂As₂, in space group Pnma.", "In r²SCAN, a gap as narrow as this crystal's is often half the real one, or less."]}, "run_times": {"this_property": ["r²SCAN single point (5 atoms, 1,024 k-points): 19 s on 4 vCPUs (AMD EPYC).", "r²SCAN single point, 35 runs: from 17 s (5 atoms, 1,024 k-points) to 91 s (20 atoms, 256 k-points) on 16 vCPUs (AMD EPYC), summing to 28 min.", "phonopy, phonon spectrum and thermal properties from given force constants (5 atoms): 1 s on 4 vCPUs (Intel Xeon).", "phonopy, phonon density of states from given force constants (5 atoms): 1 s on 4 vCPUs (Intel Xeon).", "phonopy, phonon dispersion from given force constants (5 atoms): 1 s on 4 vCPUs (Intel Xeon).", "Together these used 7.5 vCPU-hours."]}}